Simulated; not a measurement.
{"material": "amorphous Si₀.₈Mg₀.₂O₁.₈ on SiGe", "family": "amorphous insulators on silicon, germanium and other cubic channels", "design": {"channel": "SiGe", "host": "Si", "guest": "Mg", "share": 0.2, "nitrogen": 0}, "what": "one periodic stack of amorphous Si₀.₈Mg₀.₂O₁.₈ and SiGe(001), with two interfaces", "formula": "Mg10Ge44O106Si84", "method": "A stack is periodic, with two abrupt interfaces on SiGe(001), and has no native oxide, interlayer, hydrogen or fixed charge. The insulator has just enough extra anions to take the electrons of the faces' cut bonds. The channel is an unstrained, ordered cell of eight atoms, and not a random alloy. The insulator was melted and quenched between the faces by the learned potential PET-MAD, with every mass set to 25 u, under restraints that keep the channel whole, its back bonds free of anions, the anions apart and the film unpolarised. Then r²SCAN relaxed it for up to about eight steps at one k-point, with the channel's inner planes held, and lined up the two sides by the potentials at their atoms. The insulator's edges are medians over 6 cells of the glass alone, which PET-MAD quenched and r²SCAN relaxed. They are from PBE0 with 1/ε∞ of exact exchange, in one snapshot of PET-MAD's zero-point and 300 K vibrations. The channel's edges are HSE06's at r²SCAN's lattice, with the valence edge raised as spin–orbit coupling raises r²SCAN's. The code is our DFT code, but for the channel's lattice and spin–orbit shift and the glass's ε∞, which are VASP's.", "check_against_measurements": {"summary": "This method failed its check, against internal photoemission from one group on 12 channels and photoemission from seven groups on silicon. Between channels, a change in the insulator's conduction edge over the channel's valence edge was 0.68 eV off (root mean square), where 0.5 was allowed and predicting no change gives 0.70. A change of insulator was 0.69 eV off for electrons, against 0.64, and 0.87 for holes, against 0.92. Without silica, both were about twice as far off as predicting no change. Against internal photoemission, the conduction edges of insulators other than silica lay 0.5 eV too low on silicon, on average, and 0.5 eV too high on germanium. Barriers for holes were 0.7 eV too high on average, and Al₂O₃'s and HfO₂'s on silicon 0.9 to 2.3 eV too high. Nine of the alloy channels weren't compared, SiGe among them. The channel's gap, which the barrier for electrons subtracts, is unchecked, as are the density, the permittivity and the bonds.", "properties": {}}, "caveats": ["The potential feels no long-range field, and it sets where the ions near the interface end up, and so the interface's dipole. Melting eight pairs again in r²SCAN moved their mean barriers by up to 0.7 eV, and the standard errors leave that out.", "A stack has a gap if r²SCAN gives it over 0.3 eV at its one k-point. The others are averaged in, and the mean is unsound if they are the majority.", "By our own rule, a cell is partly crystallised if its cations' strongest Bragg peak is over half a perfect crystal's. Glassy ones have 0.15 to 0.4 of it, and some lie between.", "The hybrid's gaps of these glasses can miss those of real films by about 2 eV either way. Silica's is 9.9 eV against a measured 8.9 (Afanas'ev and Stesmans, 2000)."], "this_stack": {"electron_barrier_ev": 3.023, "hole_barrier_ev": 4.803, "r2scan_gap_at_one_k_point_ev": 0.549}, "mean_of_all_stacks": {"electron_barrier_ev": 2.839, "hole_barrier_ev": 4.987, "percent_with_a_gap": 90.0}, "partly_crystallised": false, "strongest_bragg_peak_of_the_cations": 0.191, "mean_atom_of_the_channel_faces": {"bonds_to_insulator_anions": 1.938, "bonds_to_insulator_cations": 0.062, "bonds_along_the_face": 0.125, "share_with_under_four_bonds": 0.125}, "largest_force_left_ev_angstrom": 0.183, "quench_ps": 14.1, "structure_from_learned_potential": {"lattice_angstrom": [[11.106, 0.0, 0.0], [0.0, 11.106, 0.0], [0.0, 0.0, 33.075]], "sites_fractional": [["Si", 0.0053, 0.9891, 0.4306], ["Ge", 0.2967, 0.2603, 0.4136], ["Si", 0.9761, 0.468, 0.4096], ["Ge", 0.2745, 0.7647, 0.427], ["Si", 0.477, 0.9873, 0.416], ["Ge", 0.7661, 0.2647, 0.4206], ["Si", 0.5086, 0.4911, 0.4152], ["Ge", 0.7109, 0.7267, 0.4123], ["Si", 0.1315, 0.3642, 0.3783], ["Ge", 0.3814, 0.1141, 0.3688], ["Si", 0.1288, 0.8762, 0.383], ["Ge", 0.3789, 0.6277, 0.3791], ["Si", 0.6282, 0.3678, 0.3749], ["Ge", 0.8851, 0.113, 0.3835], ["Si", 0.6137, 0.8802, 0.3746], ["Ge", 0.8812, 0.631, 0.377], ["Si", 0.0007, 0.2425, 0.3379], ["Ge", 0.2388, 0.9952, 0.3346], ["Si", 0.0107, 0.7558, 0.3376], ["Ge", 0.2464, 0.5035, 0.3373], ["Si", 0.5068, 0.2477, 0.3335], ["Ge", 0.7498, 0.0043, 0.3373], ["Si", 0.4991, 0.7492, 0.3346], ["Ge", 0.7503, 0.4995, 0.3353], ["Si", 0.1223, 0.125, 0.2938], ["Ge", 0.3778, 0.375, 0.2938], ["Si", 0.1223, 0.625, 0.2938], ["Ge", 0.3778, 0.875, 0.2938], ["Si", 0.6223, 0.125, 0.2938], ["Ge", 0.8778, 0.375, 0.2938], ["Si", 0.6223, 0.625, 0.2938], ["Ge", 0.8778, 0.875, 0.2938], ["Si", 0.0027, 0.0, 0.2518], ["Ge", 0.2472, 0.25, 0.2518], ["Si", 0.0027, 0.5, 0.2518], ["Ge", 0.2472, 0.75, 0.2518], ["Si", 0.5027, 0.0, 0.2518], ["Ge", 0.7472, 0.25, 0.2518], ["Si", 0.5027, 0.5, 0.2518], ["Ge", 0.7472, 0.75, 0.2518], ["Si", 0.1223, 0.375, 0.2099], ["Ge", 0.3778, 0.125, 0.2099], ["Si", 0.1223, 0.875, 0.2099], ["Ge", 0.3778, 0.625, 0.2099], ["Si", 0.6223, 0.375, 0.2099], ["Ge", 0.8778, 0.125, 0.2099], ["Si", 0.6223, 0.875, 0.2099], ["Ge", 0.8778, 0.625, 0.2099], ["Si", 0.0027, 0.25, 0.1679], ["Ge", 0.2472, 0.0, 0.1679], ["Si", 0.0027, 0.75, 0.1679], ["Ge", 0.2472, 0.5, 0.1679], ["Si", 0.5027, 0.25, 0.1679], ["Ge", 0.7472, 0.0, 0.1679], ["Si", 0.5027, 0.75, 0.1679], ["Ge", 0.7472, 0.5, 0.1679], ["Si", 0.1223, 0.125, 0.1259], ["Ge", 0.3778, 0.375, 0.1259], ["Si", 0.1223, 0.625, 0.1259], ["Ge", 0.3778, 0.875, 0.1259], ["Si", 0.6223, 0.125, 0.1259], ["Ge", 0.8778, 0.375, 0.1259], ["Si", 0.6223, 0.625, 0.1259], ["Ge", 0.8778, 0.875, 0.1259], ["Si", 0.0081, 0.9936, 0.0844], ["Ge", 0.255, 0.2436, 0.0828], ["Si", 0.0047, 0.4963, 0.0813], ["Ge", 0.2544, 0.7413, 0.085], ["Si", 0.5047, 0.9969, 0.0859], ["Ge", 0.7423, 0.2493, 0.0848], ["Si", 0.5026, 0.5042, 0.0817], ["Ge", 0.75, 0.7409, 0.0799], ["Si", 0.1388, 0.3735, 0.0399], ["Ge", 0.3684, 0.095, 0.0421], ["Si", 0.1371, 0.87, 0.0447], ["Ge", 0.3828, 0.6323, 0.0368], ["Si", 0.6183, 0.3715, 0.0405], ["Ge", 0.8685, 0.1123, 0.0474], ["Si", 0.605, 0.8635, 0.0426], ["Ge", 0.8917, 0.6222, 0.0335], ["Si", 0.9678, 0.2067, 0.995], ["Ge", 0.2737, 0.9528, 0.9939], ["Si", 0.0464, 0.7448, 0.997], ["Ge", 0.2377, 0.5202, 0.9966], ["Si", 0.493, 0.1751, 0.9919], ["Ge", 0.7208, 0.0041, 0.0056], ["Si", 0.4464, 0.8066, 0.998], ["Ge", 0.7829, 0.4453, 0.9989], ["Mg", 0.3852, 0.8737, 0.5156], ["O", 0.1195, 0.5506, 0.6152], ["Si", 0.3488, 0.2965, 0.8305], ["Si", 0.188, 0.8511, 0.8101], ["O", 0.6984, 0.798, 0.7609], ["Mg", 0.6313, 0.8656, 0.7139], ["O", 0.3246, 0.4192, 0.6253], ["O", 0.641, 0.1155, 0.8059], ["O", 0.0385, 0.6903, 0.5577], ["Si", 0.6415, 0.681, 0.7791], ["O", 0.5152, 0.5635, 0.9335], ["Si", 0.5764, 0.1506, 0.6871], ["Si", 0.5412, 0.6991, 0.9156], ["O", 0.2858, 0.4405, 0.9556], ["Mg", 0.7719, 0.5857, 0.8673], ["O", 0.6494, 0.5714, 0.741], ["O", 0.3597, 0.8666, 0.6341], ["O", 0.4607, 0.7234, 0.8746], ["O", 0.2135, 0.2735, 0.8159], ["O", 0.9336, 0.7057, 0.6275], ["O", 0.0211, 0.1791, 0.6112], ["O", 0.005, 0.8403, 0.9608], ["O", 0.3166, 0.4368, 0.4906], ["Si", 0.1852, 0.4189, 0.5097], ["O", 0.1261, 0.3091, 0.4843], ["Mg", 0.5665, 0.4069, 0.7288], ["O", 0.4916, 0.4901, 0.5395], ["O", 0.385, 0.8889, 0.4361], ["Mg", 0.8447, 0.33, 0.9191], ["O", 0.2758, 0.8534, 0.5571], ["Si", 0.4241, 0.5007, 0.6533], ["O", 0.6985, 0.7169, 0.634], ["Si", 0.0099, 0.0539, 0.7874], ["O", 0.5071, 0.7788, 0.6915], ["O", 0.9349, 0.9855, 0.751], ["Si", 0.8626, 0.0663, 0.8701], ["O", 0.1142, 0.7832, 0.845], ["O", 0.6973, 0.2118, 0.6604], ["Mg", 0.5602, 0.4832, 0.8255], ["O", 0.3273, 0.8538, 0.8228], ["Si", 0.0897, 0.3083, 0.7938], ["O", 0.9178, 0.487, 0.5475], ["O", 0.7397, 0.9807, 0.863], ["O", 0.9154, 0.6728, 0.4917], ["O", 0.5351, 0.4701, 0.463], ["Si", 0.1486, 0.7486, 0.7232], ["Si", 0.8495, 0.8029, 0.4869], ["O", 0.4124, 0.1616, 0.9495], ["Si", 0.4561, 0.7927, 0.8314], ["Si", 0.4376, 0.1438, 0.4845], ["Si", 0.6108, 0.0294, 0.8447], ["O", 0.7681, 0.9582, 0.602], ["Si", 0.0259, 0.6671, 0.8438], ["O", 0.1839, 0.0147, 0.6059], ["O", 0.7316, 0.4172, 0.6939], ["O", 0.8119, 0.3836, 0.6162], ["O", 0.131, 0.6389, 0.9785], ["O", 0.455, 0.1728, 0.6647], ["O", 0.8299, 0.6393, 0.693], ["O", 0.4262, 0.7071, 0.5074], ["O", 0.8299, 0.8681, 0.6821], ["O", 0.9269, 0.0662, 0.8268], ["O", 0.1321, 0.983, 0.7999], ["O", 0.9306, 0.2176, 0.5073], ["Si", 0.435, 0.6272, 0.5467], ["Mg", 0.3173, 0.2726, 0.6699], ["Si", 0.2484, 0.8813, 0.6023], ["O", 0.934, 0.9652, 0.8993], ["Si", 0.4664, 0.2011, 0.9057], ["Si", 0.0153, 0.425, 0.8709], ["O", 0.6419, 0.4702, 0.8754], ["O", 0.9228, 0.2813, 0.675], ["O", 0.2705, 0.773, 0.7009], ["O", 0.5427, 0.3161, 0.9187], ["Mg", 0.2273, 0.3212, 0.9222], ["O", 0.7586, 0.0895, 0.5357], ["O", 0.3969, 0.3824, 0.4095], ["O", 0.9718, 0.9976, 0.5629], ["O", 0.9961, 0.0946, 0.9634], ["Si", 0.7978, 0.4372, 0.5705], ["O", 0.3641, 0.6307, 0.6521], ["Si", 0.8264, 0.9782, 0.5595], ["O", 0.9004, 0.7092, 0.863], ["O", 0.8771, 0.312, 0.9777], ["O", 0.546, 0.9076, 0.8316], ["O", 0.9967, 0.3568, 0.8271], ["O", 0.4972, 0.7889, 0.9514], ["O", 0.1751, 0.7749, 0.7696], ["Si", 0.3826, 0.7682, 0.6698], ["Si", 0.0281, 0.1861, 0.6608], ["O", 0.6152, 0.603, 0.4096], ["O", 0.4987, 0.7012, 0.7949], ["O", 0.5702, 0.2119, 0.7331], ["O", 0.7265, 0.778, 0.4622], ["O", 0.5271, 0.0891, 0.4469], ["O", 0.6809, 0.7156, 0.9036], ["Si", 0.949, 0.9379, 0.7051], ["O", 0.8278, 0.1854, 0.8911], ["O", 0.3067, 0.5954, 0.5691], ["Si", 0.0678, 0.1826, 0.4982], ["Mg", 0.7705, 0.0333, 0.6517], ["O", 0.8833, 0.4625, 0.8851], ["O", 0.1353, 0.1378, 0.5385], ["O", 0.5379, 0.1022, 0.8796], ["Si", 0.9901, 0.5955, 0.5251], ["O", 0.4296, 0.2042, 0.8025], ["Si", 0.4597, 0.4127, 0.4999], ["O", 0.7148, 0.5544, 0.5757], ["O", 0.5303, 0.314, 0.0049], ["O", 0.9329, 0.8902, 0.4572], ["Si", 0.0259, 0.5378, 0.7581], ["Si", 0.5976, 0.45, 0.9201], ["O", 0.747, 0.3302, 0.5419], ["Si", 0.8248, 0.7348, 0.6569], ["O", 0.428, 0.4188, 0.6932], ["O", 0.0909, 0.5508, 0.8647], ["O", 0.6962, 0.6048, 0.815], ["O", 0.087, 0.6157, 0.7216], ["O", 0.1569, 0.2143, 0.6772], ["O", 0.0703, 0.3322, 0.9027], ["O", 0.5239, 0.689, 0.5805], ["O", 0.7982, 0.9492, 0.961], ["O", 0.956, 0.0542, 0.6745], ["O", 0.3972, 0.4285, 0.8309], ["Si", 0.0627, 0.6839, 0.6061], ["Si", 0.5638, 0.2211, 0.7835], ["O", 0.3468, 0.2433, 0.8794], ["O", 0.8903, 0.4901, 0.7472], ["Si", 0.9394, 0.9663, 0.9492], ["O", 0.0411, 0.1877, 0.7712], ["O", 0.0529, 0.8415, 0.7029], ["O", 0.8162, 0.8625, 0.529], ["O", 0.0066, 0.6221, 0.797], ["O", 0.1083, 0.4178, 0.7619], ["O", 0.1902, 0.396, 0.5583], ["O", 0.7182, 0.4426, 0.9486], ["O", 0.6199, 0.1078, 0.9814], ["O", 0.0706, 0.0874, 0.4597], ["O", 0.5592, 0.5143, 0.6341], ["Si", 0.7923, 0.3248, 0.6601], ["Mg", 0.8041, 0.8282, 0.8903], ["Si", 0.6234, 0.62, 0.6068], ["O", 0.6043, 0.3594, 0.7856], ["O", 0.4212, 0.0387, 0.5149], ["Si", 0.7797, 0.5341, 0.7205], ["O", 0.1468, 0.7893, 0.621], ["O", 0.6371, 0.0207, 0.6907], ["O", 0.8798, 0.3828, 0.4309], ["O", 0.0994, 0.5344, 0.4994], ["Si", 0.2358, 0.4913, 0.5929], ["O", 0.7252, 0.2269, 0.4699], ["Si", 0.0803, 0.0803, 0.5802], ["O", 0.4884, 0.27, 0.5032], ["O", 0.313, 0.1823, 0.4598], ["O", 0.094, 0.2744, 0.0042], ["Si", 0.7872, 0.2161, 0.5144]]}, "structure_after_r2scan": {"lattice_angstrom": [[11.106, 0.0, 0.0], [0.0, 11.106, 0.0], [0.0, 0.0, 33.075]], "sites_fractional": [["Si", 0.0218, 0.9823, 0.4288], ["Ge", 0.3082, 0.2898, 0.412], ["Si", 0.9717, 0.4713, 0.408], ["Ge", 0.3065, 0.7486, 0.456], ["Si", 0.4792, 0.9924, 0.4221], ["Ge", 0.7813, 0.2575, 0.4203], ["Si", 0.5343, 0.4776, 0.418], ["Ge", 0.6991, 0.724, 0.4118], ["Si", 0.1333, 0.3753, 0.3775], ["Ge", 0.3815, 0.12, 0.3734], ["Si", 0.1455, 0.8592, 0.3806], ["Ge", 0.3249, 0.6886, 0.3807], ["Si", 0.6421, 0.3568, 0.3752], ["Ge", 0.8977, 0.1066, 0.3829], ["Si", 0.6088, 0.8843, 0.3768], ["Ge", 0.8749, 0.6348, 0.3775], ["Si", 0.0047, 0.2457, 0.3375], ["Ge", 0.2423, 0.9983, 0.335], ["Si", 0.0079, 0.7566, 0.3365], ["Ge", 0.2512, 0.514, 0.3377], ["Si", 0.5076, 0.2466, 0.3341], ["Ge", 0.7496, 0.0024, 0.3377], ["Si", 0.4924, 0.7514, 0.3366], ["Ge", 0.7505, 0.4979, 0.3347], ["Si", 0.1223, 0.125, 0.2938], ["Ge", 0.3778, 0.375, 0.2938], ["Si", 0.1223, 0.625, 0.2938], ["Ge", 0.3778, 0.875, 0.2938], ["Si", 0.6223, 0.125, 0.2938], ["Ge", 0.8778, 0.375, 0.2938], ["Si", 0.6223, 0.625, 0.2938], ["Ge", 0.8778, 0.875, 0.2938], ["Si", 0.0027, 0.0, 0.2518], ["Ge", 0.2472, 0.25, 0.2518], ["Si", 0.0027, 0.5, 0.2518], ["Ge", 0.2472, 0.75, 0.2518], ["Si", 0.5027, 0.0, 0.2518], ["Ge", 0.7472, 0.25, 0.2518], ["Si", 0.5027, 0.5, 0.2518], ["Ge", 0.7472, 0.75, 0.2518], ["Si", 0.1223, 0.375, 0.2099], ["Ge", 0.3778, 0.125, 0.2099], ["Si", 0.1223, 0.875, 0.2099], ["Ge", 0.3778, 0.625, 0.2099], ["Si", 0.6223, 0.375, 0.2099], ["Ge", 0.8778, 0.125, 0.2099], ["Si", 0.6223, 0.875, 0.2099], ["Ge", 0.8778, 0.625, 0.2099], ["Si", 0.0027, 0.25, 0.1679], ["Ge", 0.2472, 0.0, 0.1679], ["Si", 0.0027, 0.75, 0.1679], ["Ge", 0.2472, 0.5, 0.1679], ["Si", 0.5027, 0.25, 0.1679], ["Ge", 0.7472, 0.0, 0.1679], ["Si", 0.5027, 0.75, 0.1679], ["Ge", 0.7472, 0.5, 0.1679], ["Si", 0.1223, 0.125, 0.1259], ["Ge", 0.3778, 0.375, 0.1259], ["Si", 0.1223, 0.625, 0.1259], ["Ge", 0.3778, 0.875, 0.1259], ["Si", 0.6223, 0.125, 0.1259], ["Ge", 0.8778, 0.375, 0.1259], ["Si", 0.6223, 0.625, 0.1259], ["Ge", 0.8778, 0.875, 0.1259], ["Si", 0.0066, 0.9949, 0.0847], ["Ge", 0.2537, 0.2465, 0.0833], ["Si", 0.0015, 0.4996, 0.0816], ["Ge", 0.2512, 0.7454, 0.0853], ["Si", 0.5025, 0.0004, 0.0856], ["Ge", 0.7399, 0.2516, 0.0854], ["Si", 0.5005, 0.5081, 0.0824], ["Ge", 0.7475, 0.7439, 0.0804], ["Si", 0.1383, 0.3817, 0.0422], ["Ge", 0.3676, 0.1014, 0.0419], ["Si", 0.1379, 0.8768, 0.0448], ["Ge", 0.3851, 0.6404, 0.0379], ["Si", 0.6181, 0.3775, 0.0419], ["Ge", 0.8678, 0.1165, 0.0483], ["Si", 0.6063, 0.8677, 0.0422], ["Ge", 0.8888, 0.6288, 0.0338], ["Si", 0.9647, 0.2183, 0.9974], ["Ge", 0.2732, 0.9597, 0.9938], ["Si", 0.0436, 0.7517, 0.9988], ["Ge", 0.2379, 0.5287, 1.0], ["Si", 0.4946, 0.1837, 0.993], ["Ge", 0.7225, 0.0086, 0.0062], ["Si", 0.4444, 0.8159, 0.9988], ["Ge", 0.7786, 0.4553, 0.001], ["Mg", 0.402, 0.9046, 0.5154], ["O", 0.1272, 0.562, 0.6139], ["Si", 0.3564, 0.3191, 0.8302], ["Si", 0.191, 0.8832, 0.8097], ["O", 0.7087, 0.8179, 0.7606], ["Mg", 0.6443, 0.8851, 0.7131], ["O", 0.3365, 0.4394, 0.6221], ["O", 0.6473, 0.1378, 0.8057], ["O", 0.0495, 0.7026, 0.5559], ["Si", 0.6439, 0.704, 0.7784], ["O", 0.517, 0.5806, 0.93], ["Si", 0.586, 0.1689, 0.6854], ["Si", 0.54, 0.7187, 0.9144], ["O", 0.2926, 0.4504, 0.9595], ["Mg", 0.7759, 0.611, 0.8674], ["O", 0.6513, 0.5925, 0.7407], ["O", 0.3616, 0.8919, 0.64], ["O", 0.4617, 0.7476, 0.8733], ["O", 0.2199, 0.305, 0.8154], ["O", 0.947, 0.7202, 0.6271], ["O", 0.0269, 0.1902, 0.6073], ["O", 0.0032, 0.8512, 0.963], ["O", 0.3274, 0.4496, 0.4907], ["Si", 0.1932, 0.4266, 0.5077], ["O", 0.1327, 0.3167, 0.4829], ["Mg", 0.5734, 0.4265, 0.7271], ["O", 0.4958, 0.5133, 0.5389], ["O", 0.4022, 0.8958, 0.4498], ["Mg", 0.857, 0.3538, 0.9197], ["O", 0.3159, 0.8582, 0.561], ["Si", 0.4365, 0.5224, 0.6494], ["O", 0.7103, 0.7377, 0.6273], ["Si", 0.0169, 0.0813, 0.7867], ["O", 0.5207, 0.7943, 0.6916], ["O", 0.9513, 0.0097, 0.7487], ["Si", 0.8724, 0.0864, 0.8703], ["O", 0.1146, 0.8174, 0.8446], ["O", 0.7069, 0.2331, 0.6599], ["Mg", 0.5744, 0.4964, 0.8254], ["O", 0.3306, 0.88, 0.8221], ["Si", 0.093, 0.3399, 0.7951], ["O", 0.9308, 0.4995, 0.5477], ["O", 0.7451, 0.0063, 0.8643], ["O", 0.9212, 0.6803, 0.491], ["O", 0.557, 0.4634, 0.4657], ["Si", 0.1561, 0.7755, 0.7227], ["Si", 0.8504, 0.8072, 0.4845], ["O", 0.4196, 0.175, 0.9493], ["Si", 0.4595, 0.8185, 0.8304], ["Si", 0.4447, 0.1646, 0.4868], ["Si", 0.6176, 0.0534, 0.8448], ["O", 0.7833, 0.9654, 0.6013], ["Si", 0.0279, 0.7, 0.8444], ["O", 0.1911, 0.0236, 0.6026], ["O", 0.7396, 0.4389, 0.693], ["O", 0.8113, 0.409, 0.6145], ["O", 0.1323, 0.6478, 0.9815], ["O", 0.4649, 0.1913, 0.6631], ["O", 0.823, 0.6658, 0.6901], ["O", 0.4197, 0.7218, 0.5026], ["O", 0.8452, 0.8889, 0.6798], ["O", 0.9317, 0.0811, 0.8261], ["O", 0.1427, 0.0187, 0.8005], ["O", 0.9377, 0.2181, 0.5031], ["Si", 0.4344, 0.6477, 0.5447], ["Mg", 0.3279, 0.2925, 0.6644], ["Si", 0.2639, 0.8945, 0.6032], ["O", 0.9402, 0.9839, 0.9001], ["Si", 0.4701, 0.2218, 0.906], ["Si", 0.0221, 0.4598, 0.8729], ["O", 0.6568, 0.4819, 0.8753], ["O", 0.9326, 0.3061, 0.6705], ["O", 0.2873, 0.7758, 0.705], ["O", 0.5424, 0.338, 0.92], ["Mg", 0.2351, 0.3468, 0.9206], ["O", 0.7664, 0.1012, 0.5367], ["O", 0.3969, 0.4308, 0.4087], ["O", 0.9806, 0.0031, 0.5603], ["O", 0.9945, 0.1069, 0.9657], ["Si", 0.8054, 0.4534, 0.5675], ["O", 0.3762, 0.6524, 0.6496], ["Si", 0.8347, 0.9854, 0.5575], ["O", 0.9016, 0.738, 0.8641], ["O", 0.8757, 0.3254, 0.9797], ["O", 0.5504, 0.9325, 0.8327], ["O", 0.0044, 0.3887, 0.8297], ["O", 0.4944, 0.8012, 0.9519], ["O", 0.1707, 0.8106, 0.769], ["Si", 0.3934, 0.7843, 0.6715], ["Si", 0.0358, 0.2083, 0.6565], ["O", 0.5749, 0.6167, 0.4092], ["O", 0.5021, 0.7324, 0.7928], ["O", 0.5761, 0.2274, 0.7318], ["O", 0.7254, 0.7715, 0.4623], ["O", 0.5335, 0.0957, 0.4524], ["O", 0.6805, 0.7365, 0.9036], ["Si", 0.9635, 0.9623, 0.7024], ["O", 0.8458, 0.2082, 0.8911], ["O", 0.3084, 0.6134, 0.5668], ["Si", 0.0761, 0.1866, 0.4948], ["Mg", 0.7802, 0.0527, 0.649], ["O", 0.8905, 0.4945, 0.8883], ["O", 0.1422, 0.1471, 0.536], ["O", 0.5459, 0.1277, 0.8794], ["Si", 0.0001, 0.6065, 0.5235], ["O", 0.4351, 0.2265, 0.8015], ["Si", 0.4694, 0.423, 0.5021], ["O", 0.7222, 0.5723, 0.5692], ["O", 0.5284, 0.322, 0.0069], ["O", 0.9338, 0.8942, 0.4553], ["Si", 0.0248, 0.5697, 0.7587], ["Si", 0.6041, 0.4685, 0.9193], ["O", 0.7614, 0.3407, 0.5405], ["Si", 0.8325, 0.7574, 0.6528], ["O", 0.4421, 0.4402, 0.6892], ["O", 0.0957, 0.5863, 0.8662], ["O", 0.6943, 0.6286, 0.8155], ["O", 0.0834, 0.6486, 0.7222], ["O", 0.1655, 0.2377, 0.6721], ["O", 0.0755, 0.3668, 0.9052], ["O", 0.5319, 0.7134, 0.5745], ["O", 0.7986, 0.9602, 0.9597], ["O", 0.9637, 0.0801, 0.6726], ["O", 0.4103, 0.4489, 0.8325], ["Si", 0.0733, 0.6966, 0.6042], ["Si", 0.5695, 0.2401, 0.7819], ["O", 0.3511, 0.2637, 0.8791], ["O", 0.8899, 0.5233, 0.7471], ["Si", 0.9418, 0.9787, 0.95], ["O", 0.0411, 0.2193, 0.7732], ["O", 0.0754, 0.8748, 0.6986], ["O", 0.8181, 0.8719, 0.5264], ["O", 0.0065, 0.6513, 0.7983], ["O", 0.1075, 0.4498, 0.7632], ["O", 0.199, 0.4068, 0.5566], ["O", 0.7204, 0.4624, 0.9499], ["O", 0.6223, 0.1166, 0.9841], ["O", 0.0848, 0.0844, 0.4586], ["O", 0.569, 0.539, 0.6287], ["Si", 0.799, 0.3483, 0.6583], ["Mg", 0.8019, 0.8529, 0.8928], ["Si", 0.6334, 0.6419, 0.6003], ["O", 0.6118, 0.3778, 0.7838], ["O", 0.4089, 0.0699, 0.5192], ["Si", 0.7806, 0.5607, 0.7187], ["O", 0.1616, 0.7989, 0.6189], ["O", 0.6483, 0.0394, 0.6888], ["O", 0.8819, 0.3859, 0.432], ["O", 0.1092, 0.5438, 0.4981], ["Si", 0.2421, 0.505, 0.5902], ["O", 0.7276, 0.2336, 0.4697], ["Si", 0.0871, 0.0891, 0.5771], ["O", 0.499, 0.2835, 0.5099], ["O", 0.3334, 0.2195, 0.4595], ["O", 0.0911, 0.2842, 0.0069], ["Si", 0.7957, 0.2241, 0.5128]]}, "definitions": "The barrier for holes is the channel's valence edge less the insulator's, and that for electrons is the insulator's conduction edge less the channel's. By our own rule, the glass's valence edge passes over one filled level for every 20 anions, which in oxides usually puts it 0.2 to 0.7 eV under the highest, and with nitrogen can put it further. Its conduction edge passes over up to as many empty levels that are spread over fewer than ten atoms.", "run_times": ["r²SCAN and HSE06 on the channel's crystal in our DFT code (8 atoms): 40 s on 16 vCPUs (AMD EPYC).", "melt, quench and vibrations of the glass with PET-MAD, 6 runs (112 atoms): 4,597 to 8,632 s each on 4 vCPUs (AMD EPYC).", "r²SCAN relaxation of the glass in our DFT code, 6 runs (112 atoms): 106 to 1,488 s each on 16 vCPUs (AMD EPYC, Intel Xeon).", "levels of the glass in our DFT code, once with HSE06 and twice with dielectric-dependent PBE0, 6 runs (112 atoms): 199 to 477 s each on 16 vCPUs (AMD EPYC, Intel Xeon).", "melt and quench of the insulator on the channel with PET-MAD, 10 runs (244 atoms): 1,240 to 1,732 s each on 16 vCPUs (AMD EPYC).", "r²SCAN relaxation of the stack in our DFT code, 10 runs (244 atoms): 248 to 652 s each on 16 vCPUs (AMD EPYC, Intel Xeon)."]}